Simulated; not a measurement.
{"formula": "C22H30CdCl2N10O6S2", "space_group": "P-1", "property": "effective masses", "method": {"name": "r²SCAN+rVV10 without spin–orbit coupling or phonons, as the bare bands' conductivity masses, averaged over each edge's carriers at 300 K", "program": "The DFT code and BoltzTraP2 26.3.1"}, "notes": ["A carrier's mass is the harmonic mean over directions.", "The distance to the next band is the least at one k-point, among the states within 0.1 eV of the edge.", "A density-of-states mass gives the effective density of states at 300 K, and can lie under the conductivity mass where a band isn't parabolic.", "Values are capped at 50 mₑ. A heavier mass is only rough, and the interpolation's noise can make it far too light.", "Coordinates of k are in the reciprocal axes of the conventional cell."], "caution": "The crystal's structure or ground state is in some doubt; see the notes after the results.", "structure": {"cell": {"a": 8.735, "b": 9.524, "c": 10.398, "alpha": 98.71, "beta": 112.37, "gamma": 104.67}, "sites": [["Cd", "1a", 0, 0, 0], ["C", "2i", 0.0531, 0.5873, 0.6839], ["C", "2i", 0.0582, 0.4508, 0.7148], ["C", "2i", 0.2196, 0.0435, 0.324], ["C", "2i", 0.2036, 0.7023, 0.708], ["C", "2i", 0.2175, 0.4268, 0.7661], ["C", "2i", 0.2415, 0.7346, 0.0657], ["C", "2i", 0.2886, 0.0305, 0.5682], ["C", "2i", 0.363, 0.6784, 0.7614], ["C", "2i", 0.3712, 0.5397, 0.7879], ["C", "2i", 0.4591, 0.4805, 0.1641], ["C", "2i", 0.4917, 0.2211, 0.5182], ["O", "2i", 0.1222, 0.2846, 0.4325], ["O", "2i", 0.2404, 0.4721, 0.3665], ["O", "2i", 0.24, 0.1003, 0.2289], ["N", "2i", 0.1146, 0.388, 0.3753], ["N", "2i", 0.2778, 0.612, 0.1008], ["N", "2i", 0.3358, 0.0877, 0.4621], ["N", "2i", 0.3704, 0.8503, 0.0755], ["N", "2i", 0.4412, 0.6053, 0.1396], ["H", "2i", 0.0618, 0.6343, 0.3023], ["H", "2i", 0.0999, 0.9494, 0.298], ["H", "2i", 0.1647, 0.9358, 0.5136], ["H", "2i", 0.1755, 0.52, 0.0866], ["H", "2i", 0.194, 0.809, 0.6897], ["H", "2i", 0.2247, 0.3212, 0.7906], ["H", "2i", 0.2734, 0.1192, 0.6375], ["H", "2i", 0.3387, 0.9346, 0.0331], ["H", "2i", 0.3485, 0.3867, 0.1534], ["H", "2i", 0.3921, -0.0065, 0.6365], ["H", "2i", 0.3995, 0.7973, 0.3981], ["H", "2i", 0.4665, 0.3185, 0.5646], ["H", "2i", 0.4897, 0.8402, 0.0935], ["H", "2i", 0.484, 0.7668, 0.7847], ["H", "2i", 0.5251, 0.2437, 0.4313], ["S", "2i", 0.03, 0.7299, 0.0163], ["Cl", "2i", 0.2285, 0.0751, 0.8961]], "relaxed_in": "r²SCAN+rVV10", "starting_structure": "a measured one from the Crystallography Open Database"}, "values": {"electron_mass_mₑ": 7.0, "electron_masses_by_direction_mₑ": {"at 5° from [101]": 3.1, "at 6° from [10−1]": 12, "normal to the ac plane": 46}, "electron_density_of_states_mass_mₑ": 6.0, "effective_density_of_conduction_states_at_300_K_per_cm3": 3.7e+20, "conduction_bottom_at": "zone-boundary point k = (0, 0, 0.5)", "distance_to_the_next_conduction_band_eV": 0.05, "hole_mass_mₑ": 4.5, "hole_masses_by_direction_mₑ": {"at 22° from [1−11]": 1.9, "at 19° from [011]": 7.3, "at 6° from [110]": "over 50"}, "hole_density_of_states_mass_mₑ": 6.8, "effective_density_of_valence_states_at_300_K_per_cm3": 4.5e+20, "valence_top_at": "zone-boundary point k = (0.5, 0, −0.5)", "distance_to_the_next_valence_band_eV": 0.03}, "ground_state": {"method": "r²SCAN+rVV10", "program": "dft", "energy_above_hull_meV_per_atom": 299, "magnetic_order": "none"}, "notes_on_the_results": {"notes": ["Holes, whose edge lies at the zone-boundary point k = (0.5, 0, −0.5): 1.93 mₑ at 22° from [1−11], 7.28 at 19° from [011] and 120 at 6° from [110], with a harmonic mean of 4.53. Their density-of-states mass, with all bands and valleys, is 6.80 mₑ. At the edge's own wavevector, the next band lies 0.31 eV lower. Among the states within 0.1 eV of the edge, that vertical distance falls to about 0.03 eV.", "The remaining notes are on the crystal's structure and ground state.", "Its volume ends 6% smaller than in the measured structure from which it began. The calculation leaves out thermal and zero-point expansion.", "In our tests on crystals of molecules, so narrow a gap in r²SCAN+rVV10 was typically 25 to 40% narrower than HSE06's, which may itself be too narrow."], "on_the_method": {"known_error": "We have no test on crystals of molecules or on bands as narrow as its electrons' and holes', whose masses depend strongly on the functional, and whose real carriers often hop as small polarons."}}, "run_times": {"this_property": ["r²SCAN+rVV10 single point with band energies, 5 runs (73 atoms, 18 k-points): from 44 s (bands at 42 k-points) to 2.7 min (bands at 320 k-points) on 16 vCPUs, summing to 7.9 min.", "BoltzTraP2, band interpolation and Boltzmann transport (73 atoms, 5 bands, 571 irreducible k-points): 4 s on 4 vCPUs (AMD EPYC).", "Together these used 2.1 vCPU-hours."]}}